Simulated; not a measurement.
{"formula": "PbNiIn2O6", "space_group": "R3", "property": "electric field gradients and quadrupole couplings", "method": {"name": "r²SCAN+U (U = 2.4 eV on Ni)", "program": "dft", "known_error": "In our tests on 74 crystals, none a known magnet or with a U, 83 quadrupole couplings lay typically 10% from the measured ones, but small ones can be far off, and in four salts with nearly degenerate d orbitals Fe's Mössbauer splittings were mostly 1.6 to 3 times too large."}, "notes": ["The gradients are for atoms at rest. Vzz is the tensor's principal value of largest size. A coupling is the size of eQVzz/h, for the isotope's tabulated quadrupole moment Q (Stone, IAEA, INDC(NDS)-0833, 2021). A site's number counts its element's sites in the structure's order.", "Spin–orbit coupling is left out, which can move the gradients at and beside Pb and In. In our tests it moved some heavy elements' by next to nothing, and Bi's in Bi₂Se₃ by over half.", "We haven't compared a gradient at Pb with measurement, so the known error doesn't cover it.", "The gradients are those of the magnetic state, whose order, uneven filling of the orbitals or slight distortion can give a site a gradient or an asymmetry that the structure's symmetry forbids. Where it makes a site's atoms differ, the largest is given. An NQR line leaves out the hyperfine field of that order, which would split it.", "The remaining notes are on the crystal's structure and ground state.", "In our tests on oxides of divalent Mn or Ni, the gap in r²SCAN with a U was mostly too narrow, by up to 1.8 eV.", "r²SCAN+U can choose the wrong magnetic order, or give one to a crystal that really has none."], "caution": "Some of these results are doubtful; see the notes after them.", "structure": {"cell": {"a": 5.456, "c": 14.444}, "sites": [["Pb", "3a", 0, 0, 0], ["Ni", "3a", 0, 0, 0.495], ["In", "3a", 0, 0, 0.2824], ["In", "3a", 0, 0, 0.7879], ["O", "9b", 0.0374, 0.6796, 0.5594], ["O", "9b", 0.0433, 0.3757, 0.0618]], "relaxed_in": "r²SCAN+U (U = 2.4 eV on Ni)", "starting_structure": "a calculated one from the Alexandria database"}, "values": {"sites": {"Pb": {"Vzz_1e21_V_per_m2": 9.2, "asymmetry": 0.0}, "Ni": {"Vzz_1e21_V_per_m2": 0.0}, "In1": {"Vzz_1e21_V_per_m2": 6.24, "asymmetry": 0.0, "Vzz_axis": "along c", "isotope": "115In", "quadrupole_coupling_size_MHz": 116, "highest_NQR_line_MHz": 19.4}, "In2": {"Vzz_1e21_V_per_m2": 4.34, "asymmetry": 0.0, "Vzz_axis": "along c", "isotope": "115In", "quadrupole_coupling_size_MHz": 81.0, "highest_NQR_line_MHz": 13.5}, "O1": {"Vzz_1e21_V_per_m2": -4.79, "asymmetry": 0.28, "isotope": "17O", "quadrupole_coupling_size_MHz": 2.97, "highest_NQR_line_MHz": 0.877}, "O2": {"Vzz_1e21_V_per_m2": 6.65, "asymmetry": 0.88, "isotope": "17O", "quadrupole_coupling_size_MHz": 4.12, "highest_NQR_line_MHz": 1.11}}}, "ground_state": {"method": "r²SCAN+U", "program": "dft", "energy_above_hull_meV_per_atom": 41, "magnetic_order": "antiferromagnetic"}, "notes_on_the_results": {"notes": ["By Löwdin's projections, In1's p orbital along the axis of Vzz holds 0.39 electrons, and the two across it 0.40 each on average; In2's p orbital along the axis of Vzz holds 0.38 electrons, and the two across it 0.41 each on average. These counts move charge from anions to cations, so they compare only between sites with like neighbours, and to about 0.03 electron. In our tests an imbalance of under 0.2 electron followed the gradient poorly.", "At Ni, Vzz is under 0.005 in size, and is counted as zero.", "Where the asymmetry is near 1, Vzz's sign and axis say little."]}, "run_times": {"this_property": ["r²SCAN+U single point with electric field gradients (20 atoms, 196 k-points, spin-polarised): 74 s on 16 vCPUs (Intel Xeon).", "r²SCAN+U single point (20 atoms, 196 k-points, spin-polarised): 1.8 min on 16 vCPUs (Intel Xeon).", "Together these used 48 vCPU-minutes."]}}